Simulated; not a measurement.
{"formula": "CdGeAs2", "space_group": "I-42d", "property": "sound speeds, the Debye temperature, and rough estimates of the thermal conductivity", "method": {"name": "Christoffel's equation for sound, starting from the crystal as relaxed in r²SCAN", "program": "dft", "run_in": "r²SCAN", "by_quantity": ["Debye temperature, longitudinal speed of sound, transverse speed of sound: r²SCAN, from the elastic constants"], "in_general": "The elastic constants, from strained cells in the ground state's own method, give the speeds and the Debye temperature. Cahill's model gives the conductivity of a glass, and Slack's formula a rough one for the crystal, with no scattering calculated and the anharmonicity guessed from Poisson's ratio. In our test on 51 measured crystals, with r²SCAN's elastic constants, Slack's was typically off by a factor of 2.6, either way. The ground state's own program gives the stresses. Our own scripts fit the elastic constants to them, and apply the published formulas."}, "structure": {"cell": {"a": 5.982, "c": 11.297}, "sites": [["Cd", "4a", 0, 0, 0], ["Ge", "4b", 0, 0, 0.5], ["As", "8d", 0.2787, 0.25, 0.125]], "relaxed_in": "r²SCAN", "starting_structure": "a calculated one from the Materials Project"}, "values": {"longitudinal_sound_speed_of_a_polycrystal_in_km/s": 4.32, "shear_sound_speed_of_a_polycrystal_in_km/s": 2.38, "Debye_mean_of_the_sound_speeds_in_km/s": 2.62, "highest_sound_speed_in_any_direction_in_km/s": 4.61, "lowest_sound_speed_in_any_direction_in_km/s": 1.86, "acoustic_impedance_of_a_polycrystal_in_MRayl": 23.8, "Debye_temperature_from_the_elastic_constants_in_K": 266, "least_lattice_thermal_conductivity_at_300_K_by_Cahill's_model_in_W/(m_K)": 0.56, "lattice_thermal_conductivity_at_300_K_by_Slack's_formula_in_W/(m_K)": 4.3}, "notes_on_the_results": {"notes": ["Sound, from the elastic constants by the DFT code's r²SCAN: in a polycrystal 4.32 km/s lengthwise and 2.38 in shear, from a bulk modulus of 61.4 GPa, a shear modulus of 31.1 GPa and a density of 5.50 g/cm³. Its acoustic impedance is 23.8 MRayl.", "The three waves' speeds in km/s are 4.10, 2.77 and 2.69 along a; 3.85, 2.77 and 2.77 along c. Over all directions they range from 1.86 to 4.61.", "Debye temperature: 266 K, from a mean speed of 2.62 km/s, which is over the single crystal's directions and weights the slowest waves most.", "Cahill's model gives 0.56 W/(m K) at 300 K for the conductivity that its lattice would have as a glass, which is roughly the least that it could have.", "Slack's formula gives 4.3 W/(m K) at 300 K, for 8 atoms in the primitive cell and a Grüneisen parameter of 1.67, which is only guessed from Poisson's ratio, 0.28. No scattering of phonons was calculated."]}, "run_times": {"this_calculation": ["r²SCAN relaxation in a fixed cell for the elastic constants, 4 runs (8 atoms, 12×12×12 k-mesh): from 79 s to 5.1 min (both of those: 4 steps) on 16 vCPUs, summing to 12 min."]}}